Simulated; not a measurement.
{"formula": "BaHfBr6", "space_group": "C2/m", "property": "band gap", "method": {"name": "HSE06, without phonons or spin–orbit coupling, but for the values that name the coupling", "program": "dft", "known_error": "In our tests on 150 semiconductors to which it gave 1 to 4 eV, HSE06 missed the measured gap by 0.3 eV on average, and was up to about 1 eV too narrow in ionic ones."}, "notes": ["HSE06's band edges were sought on its k-mesh, at points where the ground state's bands lie at or near their edges, and where its own levels pointed to a narrower gap. So a place that symmetry doesn't fix is usually taken from those bands, and is only rough.", "The change that spin–orbit coupling makes to the gap is from HSE06 made self-consistent with it.", "In our tests on 16 gaps under 4 eV, HSE06 with the coupling was 0.2 eV narrower than measured on average, and it can be 1 eV narrower in an ionic crystal.", "Coordinates of k are in the reciprocal axes of the conventional cell."], "caution": "The crystal's structure or ground state is in some doubt; see the notes after the results.", "structure": {"cell": {"a": 7.797, "b": 10.873, "c": 6.593, "beta": 104.74}, "sites": [["Ba", "2a", 0, 0, 0], ["Hf", "2d", 0, 0.5, 0.5], ["Br", "4i", 0.225, 0, 0.6506], ["Br", "8j", 0.1506, 0.3309, 0.7672]], "relaxed_in": "r²SCAN+rVV10", "starting_structure": "a calculated one from the Alexandria database"}, "values": {"band_gap_eV": 3.96, "gap_type": "indirect", "valence_top_at": "zone-boundary point k = (0, 0, 0.5)", "conduction_bottom_at": "zone-boundary point k = (0, 1, 0)", "least_direct_gap_eV": 4.19, "least_direct_gap_at": "near k = (0.44, 0, 0.4)", "band_gap_with_spin_orbit_eV": 3.87, "least_direct_gap_with_spin_orbit_eV": 4.13}, "ground_state": {"method": "r²SCAN+rVV10", "program": "dft", "energy_above_hull_meV_per_atom": 47, "band_gap_eV": 3.21, "band_gap_with_spin_orbit_eV": 3.15, "magnetic_order": "none"}, "notes_on_the_results": {"notes": ["The remaining notes are on the crystal's structure and ground state.", "The crystal's relaxation moved far from the starting structure."]}, "run_times": {"this_property": ["HSE06 single point with band energies, 2 runs (8 atoms): 11 s (18 k-points, bands at 2 k-points) and 14 s (3×3×3 k-mesh, bands at 6 k-points) on 16 vCPUs (Intel Xeon).", "HSE06+SOC single point with band energies (8 atoms, 18 k-points, bands at 2 k-points): 31 s on 16 vCPUs (AMD EPYC).", "Together these used 15 vCPU-minutes."]}}